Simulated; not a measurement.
{"formula": "CeRh3", "space_group": "Pm-3m", "property": "relaxed structure and ground state", "method": {"name": "optB88-vdW", "program": "VASP 6.6.1", "in_general": "The crystal is relaxed with density functional theory in VASP, a plane-wave PAW code, using optB88-vdW, a nonlocal van der Waals functional, with spin. DFT starts from a learned potential's guess (PET-MAD or PET-OMat) where that lies near the starting structure, and from the starting structure too where the guess goes far. A few collinear magnetic orders are tried wherever a moment survives, and the relaxation keeps the starting symmetry unless such an order lowers it. All this is at 0 K, for perfectly ordered crystals, without zero-point energy, spin–orbit coupling or a Hubbard U. VASP gives the energies, forces and stresses, and our own optimiser moves the atoms and the cell, with the stress corrected for the finite cutoff."}, "notes": ["Ce's 4f electrons are in the valence. Functionals often place such levels poorly, and we haven't tested optB88-vdW on them."], "structure": {"cell": {"a": 4.064}, "sites": [["Ce", "1a", 0, 0, 0], ["Rh", "3c", 0, 0.5, 0.5]], "relaxed_in": "optB88-vdW", "starting_structure": "a measured one from the Crystallography Open Database", "before_relaxation": {"space_group": "Pm-3m", "cell": {"a": 4.023}, "sites": [["Ce", "1a", 0, 0, 0], ["Rh", "3c", 0, 0.5, 0.5]]}}, "values": {"volume_Å3_per_atom": 16.78, "density_g_per_cm3": 11.1, "formation_energy_eV_per_atom": -0.643, "band_gap_eV": 0.0, "magnetic_order": "none"}, "measured": ["Measured at an unlisted temperature: a = 4.023 Å (Harris et al., Journal of the Less-Common Metals 29, 299, 1972; COD 1524497). The relaxed volume is 3.1% larger."], "notes_on_the_results": {"notes": ["Relaxed CeRh₃: space group Pm-3m, 4 atoms in the primitive cell, 16.78 Å³ per atom, 11.10 g/cm³", "Neighbours: Ce has 12 Rh at 2.87 Å [cuboctahedron]. Rh has 4 Ce at 2.87 Å and 8 Rh at 2.87 Å [cuboctahedron].", "Formation energy: −0.643 eV per atom, from fcc Ce (space group Fm-3m) and fcc Rh (space group Fm-3m).", "Magnetism: no moments. No lower state came from starting with parallel or opposed spins.", "Band gap (optB88-vdW): none, so it is a metal. The density of states at the Fermi level, averaged over about 0.1 eV, is 0.90 per eV per atom."]}, "run_times": {"this_calculation": ["VASP, optB88-vdW single point, 8 runs (light settings): from 35 s (4 atoms, 432 k-points) to 7.0 min (8 atoms, 216 k-points, spin-polarised) on 16 vCPUs, summing to 26 min.", "The learned potential PET-OMat, finite-difference Hessian to precondition DFT's relaxation, 2 runs (4 atoms): 8 to 10 s each on 4 vCPUs (AMD EPYC).", "VASP, optB88-vdW relaxation, 2 runs (4 atoms, 3 steps): 3.2 min (13×13×13 k-mesh) and 3.6 min (500 k-points) on 16 vCPUs (AMD EPYC).", "VASP, optB88-vdW single point with band energies (4 atoms, 686 k-points, bands at 78 k-points): 1.7 min on 16 vCPUs (AMD EPYC).", "Together these used 9.2 vCPU-hours."]}}